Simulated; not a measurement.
{"title": "Diffusion of O through RhSi, as an interstitial", "series": ["Light impurities in RhSi, between the sites", "O in silicides, between the sites"], "method": "Plane-wave PAW DFT in VASP 6.6.1, in a neutral periodic cell of the ideal crystal, of fixed size, with no spin–orbit coupling. The supercells have no spin, though PBEsol tested the guest's main structures for a moment. The learned potentials PET-OMat-S 1.0 and PET-MAD-S 1.6 proposed structures and shaped the optimiser's steps, and give none of the values. r²SCAN relaxed them with quicker settings: a coarse 2×2×2 k-mesh, a smearing of 0.2 eV, a cutoff of 400 eV, and softer PAW datasets, some with fewer semicore shells. Those also gave the guest's force constants, by central differences with the host held still. Its final energies are single points at 500 eV, with the recommended or harder datasets, on a 5×5×5 mesh in the coarse mesh's density (Harris's energy), extrapolated from a smearing of 0.1 eV to none. For those each structure was given any symmetry that it had within 0.1 Å, and stretched to those datasets' lattice, which was relaxed at 800 eV. r²SCAN+rVV10, PBEsol and RPBE gave single points at those structures on the coarse mesh, stretched to each one's own lattice (for r²SCAN+rVV10 only to first order, by the pressure), and take r²SCAN's correction for the mesh and its force constants. Each relaxed its own gases and elements.", "search": "Between them the potentials found 18 forms and tried 74 paths. r²SCAN's runs on those that could matter numbered 22 for single points, 2 for relaxations and 4 for searches for saddles. Each new saddle that converged was followed down to its ends. Twenty random cases were searched again, harder and from another seed but with the same potentials. They gave no path that was over 0.02 eV (1%) lower. The guest may push out a host atom that stays near, but the crystal has no other defect. In a real film, grain boundaries are often much faster than the lattice.", "definitions": "A migration barrier is the highest saddle of the lowest path found on which the guest can travel without end in those directions, over its lowest form. Directions are on the conventional cell's three axes. The diffusivity is a lone interstitial's, from harmonic transition-state theory for each hop found, summed over the crystal's network of them. It counts only the guest's own vibrations, and leaves out the host's, tunnelling, recrossing, expansion, melting and changes of phase. The theory fails where a barrier is under a few kT, and an error of 0.1 eV is 0.75 decades at 400 °C. The activation energy and D₀ are those of the tangent to ln D against 1/kT. The permeability is the interstitials' steady flux times a film's thickness, with 1 bar of each named gas on one side and no guest on the other. It assumes a dilute solution, surfaces in equilibrium with the gases, and that no compound of the guest forms, so under a reactive gas it's only a coefficient, to be scaled down to the guest's real activity. A relaxation volume is the defect's swelling of the crystal at a fixed shape: the rise in the cell's pressure times its volume, over the bulk modulus for an even scaling of the perfect crystal. A free crystal's can differ much where the crystal is anisotropic or its atoms shift under pressure, and a small one even in sign. The strain energy is roughly what the even swelling would release, and hasn't been taken off.", "known_errors": "The main method was set against measurements of B, C, N or O in compounds: 1 of its activation energies was off by 8% (0.17 eV too high). That had too few cases for a verdict. Any other quantity here is unchecked. In tests, a still finer mesh moved barriers by up to 0.04 eV (3%) in eight cases, harder datasets at 600 eV by up to 0.01 eV (1%) in six, and a self-consistent density by as much in five. The fine mesh's own correction can be 0.2 eV (about 10%), so the path that the coarse one chose may not be quite the lowest. The cell's size wasn't tested. Relaxation volumes come from the coarse mesh, and were up to 12% off for five interstitials, and probably about 20% for copper's vacancy, though one doubtful test gave 50%. A hop that seemed to lie well under the highest had only one single point, which can miss its top.", "doubts": ["Some of these results are doubtful; see the notes after them."], "host": {"name": "RhSi", "structure": "MnP type", "space_group": "Pnma (62)", "r²SCAN lattice constants, Å": [5.548, 3.093, 6.38], "r²SCAN bulk modulus, under a uniform stretch with no relaxation, GPa": 228, "supercell": "96 sites, about 11 Å or more from their images", "formation energy, eV per atom": {"r²SCAN": -0.84, "r²SCAN+rVV10": -0.85, "PBEsol": -0.89, "RPBE": -0.8}, "r²SCAN mean Bader charges, e": {"Rh": -0.83, "Si": 0.83}}, "traps": "In r²SCAN, the Rh vacancy binds this guest by 2.93 eV. In r²SCAN, the Si vacancy binds this guest by 1.77 eV. Such traps lower the effective diffusivity, but not the steady permeation by interstitials.", "values": {"migration barrier along [0 1 0], eV": {"static": {"r²SCAN": 0.12, "r²SCAN+rVV10": 0.13, "PBEsol": 0.21, "RPBE": 0.12}, "with zero-point energies": {"r²SCAN": 0.09, "r²SCAN+rVV10": 0.1, "PBEsol": 0.18, "RPBE": 0.1}}, "migration barrier in all three dimensions, eV": {"static": {"r²SCAN": 1.48, "r²SCAN+rVV10": 1.46, "PBEsol": 1.43, "RPBE": 1.38}, "with zero-point energies": {"r²SCAN": 1.45, "r²SCAN+rVV10": 1.43, "PBEsol": 1.4, "RPBE": 1.35}}, "agreement": "r²SCAN, r²SCAN+rVV10, PBEsol and RPBE put the lowest static barrier from 0.12 to 0.21 eV, a spread of 75% of r²SCAN's value. Only r²SCAN is at its own minimum and saddle, which may explain part of that.", "diffusivity in the fastest direction": {"direction, in r²SCAN at 400 °C": "along [0 1 0]", "log₁₀ D, with D in m²/s": {"100 °C": {"r²SCAN": -8.0, "r²SCAN+rVV10": -8.1, "PBEsol": -9.2, "RPBE": -8.1}, "400 °C": {"r²SCAN": -7.3, "r²SCAN+rVV10": -7.4, "PBEsol": -8.0, "RPBE": -7.3}, "800 °C": {"r²SCAN": -7.0, "r²SCAN+rVV10": -7.1, "PBEsol": -7.4, "RPBE": -7.0}}, "activation energy at 400 °C, eV": {"r²SCAN": 0.11, "r²SCAN+rVV10": 0.12, "PBEsol": 0.21, "RPBE": 0.12}, "log₁₀ D₀ at 400 °C, with D₀ in m²/s": {"r²SCAN": -6.5, "r²SCAN+rVV10": -6.5, "PBEsol": -6.4, "RPBE": -6.4}}, "diffusivity in the slowest direction": {"direction, in r²SCAN at 400 °C": "along [1 0 0]", "log₁₀ D, with D in m²/s": {"100 °C": {"r²SCAN": -25.8, "r²SCAN+rVV10": -25.7, "PBEsol": -25.3, "RPBE": -24.5}, "400 °C": {"r²SCAN": -17.0, "r²SCAN+rVV10": -16.9, "PBEsol": -16.7, "RPBE": -16.3}, "800 °C": {"r²SCAN": -12.9, "r²SCAN+rVV10": -12.9, "PBEsol": -12.7, "RPBE": -12.4}}, "activation energy at 400 °C, eV": {"r²SCAN": 1.46, "r²SCAN+rVV10": 1.45, "PBEsol": 1.43, "RPBE": 1.37}, "log₁₀ D₀ at 400 °C, with D₀ in m²/s": {"r²SCAN": -6.1, "r²SCAN+rVV10": -6.0, "PBEsol": -6.0, "RPBE": -6.0}}, "log₁₀ of the permeability in the fastest direction, in atoms m⁻¹ s⁻¹": {"under O₂": {"100 °C": {"r²SCAN": 12.3, "r²SCAN+rVV10": 12.9, "PBEsol": 10.7, "RPBE": 6.8}, "400 °C": {"r²SCAN": 14.6, "r²SCAN+rVV10": 15.0, "PBEsol": 13.7, "RPBE": 11.5}, "800 °C": {"r²SCAN": 15.7, "r²SCAN+rVV10": 16.0, "PBEsol": 15.2, "RPBE": 13.8}}, "under H₂O and H₂": {"100 °C": {"r²SCAN": -16.0, "r²SCAN+rVV10": -15.3, "PBEsol": -19.6, "RPBE": -20.0}, "400 °C": {"r²SCAN": 0.0, "r²SCAN+rVV10": 0.4, "PBEsol": -1.9, "RPBE": -2.1}, "800 °C": {"r²SCAN": 7.7, "r²SCAN+rVV10": 7.9, "PBEsol": 6.4, "RPBE": 6.3}}}}, "the lowest form, in r²SCAN": {"form": "The guest lies 1.21 Å from the nearest site, which is one of Si.", "guest's nearest atoms' distances, Å": {"Si": [1.73, 1.84, 1.84], "Rh": [2.04]}, "guest's Bader charge, e": -1.65, "guest's Bader volume, Å³": 9.7, "quanta of the guest's vibrations, meV": [44, 52, 78], "relaxation volume, Å³": 9.8, "strain energy of the fixed cell, eV": 0.05, "atoms around the guest (x y z from it, Å)": "Si -1.40 0.00 1.02; Si 0.99 -1.54 -0.12; Si 0.99 1.54 -0.12; Rh -0.08 0.00 -2.04; Rh -0.07 -1.68 2.24; Rh -0.07 1.68 2.24; Rh 2.71 0.00 -1.19; Rh -2.87 0.00 -1.10; Si -1.07 -3.09 0.55; Si -1.07 3.09 0.55; Si 1.65 0.00 3.02; Rh 2.73 1.52 1.48; Rh 2.73 -1.52 1.48; Rh -0.06 3.03 -1.69; Rh -0.06 -3.03 -1.69"}, "the highest saddle for travel along [0 1 0], in r²SCAN": {"on a hop in which": "the guest moves 1.59 Å", "form": "The guest lies 1.25 Å from the nearest site, which is one of Si.", "guest's nearest atoms' distances, Å": {"Si": [1.66, 1.67]}, "guest's Bader charge, e": -1.59, "guest's Bader volume, Å³": 9.8, "quanta of the guest's vibrations across the path, meV": [27, 98], "relaxation volume, Å³": 10.6, "strain energy of the fixed cell, eV": 0.06, "atoms around the guest (x y z from it, Å)": "Si 1.32 -0.68 -0.76; Si -1.27 0.94 0.52; Rh -0.03 -0.82 2.00; Rh -0.03 1.05 -2.09; Si -1.09 -2.30 0.32; Si 1.01 2.52 -0.40; Rh 0.00 -2.28 -1.96; Rh -0.06 2.50 1.85; Rh 2.77 -0.71 1.22; Rh -2.81 -0.74 1.29; Rh 2.75 1.06 -1.37; Rh -2.82 0.93 -1.32; Si 1.68 0.86 2.76; Si -1.74 -0.64 -2.86"}, "the highest saddle for travel in all three dimensions, in r²SCAN": {"on a hop in which": "the guest moves 1.67 Å", "form": "The guest lies 1.56 Å from the nearest site, which is one of Rh.", "guest's nearest atoms' distances, Å": {"Si": [1.8, 1.82], "Rh": [2.04, 2.04]}, "guest's Bader charge, e": -1.47, "guest's Bader volume, Å³": 9.3, "quanta of the guest's vibrations across the path, meV": [38, 76], "relaxation volume, Å³": 9.8, "strain energy of the fixed cell, eV": 0.05, "atoms around the guest (x y z from it, Å)": "Si -1.21 0.00 -1.33; Si 1.59 0.00 0.89; Rh -0.18 2.03 0.09; Rh -0.18 -2.03 0.09; Rh -0.19 0.00 2.71; Si 0.84 1.66 -2.17; Si 0.84 -1.66 -2.17; Si -1.96 1.60 1.75; Si -1.96 -1.60 1.75; Rh 2.59 1.66 -0.50; Rh 2.59 -1.66 -0.50; Rh -2.94 1.56 -0.52; Rh -2.94 -1.56 -0.52"}, "path": {"about": "These hops can be repeated without end, with any steps between forms that differ by under 0.35 Å, which are taken to have no barrier and aren't listed. Energies here are r²SCAN's with the quicker settings, which can be 0.1 eV or more off, over form A, which is the lowest. A form with no energy wasn't fully relaxed in DFT, and its shape may be a learned potential's.", "forms": {"A": {"energy, eV": 0.0, "form": "The guest lies 1.21 Å from the nearest site, which is one of Si.", "guest's nearest atoms' distances, Å": {"Si": [1.73, 1.84, 1.84], "Rh": [2.04]}}}, "hops": [{"from": "A", "to": "A", "in which": "the guest moves 1.59 Å", "top, eV": 0.16}]}, "notes_on_the_results": {"doubts": ["With zero-point energies the barrier is under 2 kT at 400 °C, so the diffusivities are only rough."]}, "run_times": ["a perfect crystal, relaxed in r²SCAN in VASP, 4 runs (1 to 8 atoms): 74 to 798 s each on 32 vCPUs (AMD EPYC, Intel Xeon).", "a perfect crystal, relaxed in PBEsol in VASP, 3 runs (1 to 8 atoms): 35 to 871 s each on 32 vCPUs (AMD EPYC).", "a perfect crystal, relaxed in RPBE in VASP, 3 runs (1 to 8 atoms): 33 to 581 s each on 32 vCPUs (AMD EPYC, Intel Xeon).", "a perfect crystal, relaxed in r²SCAN+rVV10 in VASP, 3 runs (1 to 8 atoms): 77 to 952 s each on 32 vCPUs (AMD EPYC).", "a reference gas, relaxed in r²SCAN in VASP, with its vibrations, 3 runs (2 to 3 atoms): 197 to 478 s each on 16 vCPUs (AMD EPYC).", "a reference gas, relaxed in PBEsol in VASP, with its vibrations, 3 runs (2 to 3 atoms): 195 to 297 s each on 16 vCPUs (AMD EPYC, Intel Xeon).", "a reference gas, relaxed in RPBE in VASP, with its vibrations, 3 runs (2 to 3 atoms): 90 to 297 s each on 16 vCPUs (AMD EPYC, Intel Xeon).", "a reference gas, relaxed in r²SCAN+rVV10 in VASP, with its vibrations, 3 runs (2 to 3 atoms): 550 to 1,077 s each on 16 vCPUs (AMD EPYC).", "single points in r²SCAN and r²SCAN+rVV10 in VASP, with Bader charges by critic2, and r²SCAN's levels on the fine mesh, 5 runs (96 to 97 atoms): 2,313 to 4,597 s each on 32 vCPUs (AMD EPYC, Intel Xeon).", "a PBEsol single point in VASP, on the coarse mesh, 5 runs (96 to 97 atoms): 493 to 566 s each on 16 vCPUs (AMD EPYC, Intel Xeon).", "a RPBE single point in VASP, on the coarse mesh, 5 runs (96 to 97 atoms): 525 to 783 s each on 16 vCPUs (AMD EPYC).", "a search for forms and paths with the learned potential PET-OMat-S 1.0, which only proposes structures (97 atoms): 507 s on 8 vCPUs (AMD EPYC).", "a search for forms and paths with the learned potential PET-MAD-S 1.6, which only proposes structures (97 atoms): 1,508 s on 8 vCPUs (AMD EPYC).", "the choice of the next runs, with any further paths from the learned potential PET-OMat-S 1.0, 4 runs: 2 to 3 s each on 4 vCPUs (AMD EPYC).", "a r²SCAN single point in VASP, to screen a proposed structure, 22 runs (97 atoms): 303 to 850 s each on 16 vCPUs (AMD EPYC, Intel Xeon).", "a r²SCAN relaxation in VASP, with the guest's force constants, 2 runs (97 atoms): 1,015 to 1,462 s each on 32 vCPUs (AMD EPYC, Intel Xeon).", "a r²SCAN search for a saddle in VASP, with the guest's force constants and a descent to its ends, 3 runs (97 atoms): 1,703 to 3,007 s each on 32 vCPUs (AMD EPYC, Intel Xeon).", "a r²SCAN search for a saddle in VASP, from an elastic band, with the guest's force constants and a descent to its ends (97 atoms): 7,701 s on 32 vCPUs (AMD EPYC).", "PBEsol single points in VASP, with and without spin, 2 runs (97 atoms): 997 to 1,274 s each on 16 vCPUs (AMD EPYC, Intel Xeon)."]}